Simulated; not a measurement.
{"series": "Knocking atoms off bare cubic TaN(100), then modified (N replaced by O: 4 in the cell, or 5.2 per nm²), along the normal", "what_changes": "the kicked atoms", "about": "These values are gathered from the members' own records, and the series may have further members that aren't given here. A pair of members is compared in the methods that have both. The methods disagree on it if two put it in opposite orders, each by more than any stated margin, and it's otherwise too close to tell if one is within that margin. Signs are counted likewise. A percentage is null where the mean size is within the margin. Agreement between methods doesn't show that they're right.", "quantities": [{"quantity": "the least kick that takes it off, in eV", "methods_and_checks": ["Molecular dynamics in r²SCAN in VASP, on few k-points, with each threshold found to within 3%. Where surfaces are compared, each has one site, chosen for its few bonds to the host, and beside a foreign atom if any is. It needn't be the easiest site. A group's atoms all get the same velocity, and the threshold for a recoil of just one of them could be quite different. A sample was searched again in other functionals. Three thresholds in r²SCAN were checked against electron-beam damage. A threshold's largest part is the energy to free an atom, which was checked by 24 elements' cohesive energies, without zero-point or spin–orbit terms. In r²SCAN those are a mean of 0.36 eV (6%) off, and the differences between elements 0.51 eV (25%), of which 94% have the right sign. The three thresholds meet the marks that were set beforehand, and those differences miss theirs, of 20%. Neither check has a surface of this sort, so it's unchecked."], "members": [{"member": "N from atom 41, with 4 bonds to Ta", "note": "It probably has to squeeze past another atom. After a weaker kick it comes back while moving fast sideways, and might then bounce off. Its own record lists doubts.", "r²SCAN": 10.9}, {"member": "O from atom 62, with 2 bonds to Ta", "note": "Its own record lists doubts.", "r²SCAN": 8.87}]}, {"quantity": "the frozen removal energy, in eV", "methods_and_checks": ["In VASP, on few k-points. The energy to take the kicked atoms far away with every atom frozen, theirs and the slab's, as single points on the r²SCAN structure. The slab and the free atoms are each neutral, and each the lowest that a few starting spins led to. The other methods start from r²SCAN's electronic states, and only rVV10 has long-range dispersion. Nothing relaxes, so it's more than a desorption energy. It can't be measured."], "members": [{"member": "N from atom 41, with 4 bonds to Ta", "note": "Its own record lists doubts.", "r²SCAN": 8.66, "r²SCAN+rVV10": 8.8, "PBEsol": 9.3, "RPBE": 8.09}, {"member": "O from atom 62, with 2 bonds to Ta", "note": "Its own record lists doubts.", "r²SCAN": 8.25, "r²SCAN+rVV10": 8.29, "PBEsol": 8.65, "RPBE": 7.78}], "agreement": {"margin": 0.1, "all methods": {"on_each_member's_sign": {"agree": 2, "disagree": 0}, "on_each_pair's_order": {"agree": 1, "disagree": 0}}, "r²SCAN+rVV10 against r²SCAN": {"on_each_member's_sign": {"agree": 2, "disagree": 0}, "on_each_pair's_order": {"agree": 1, "disagree": 0}, "mean_difference": 0.09, "mean_absolute_difference_as_percent_of_the_mean_size": 1.1, "mean_absolute_difference_in_changes_between_members_as_percent_of_their_mean_size": 24.4}, "PBEsol against r²SCAN": {"on_each_member's_sign": {"agree": 2, "disagree": 0}, "on_each_pair's_order": {"agree": 1, "disagree": 0}, "mean_difference": 0.52, "mean_absolute_difference_as_percent_of_the_mean_size": 6.2, "mean_absolute_difference_in_changes_between_members_as_percent_of_their_mean_size": 58.5}, "RPBE against r²SCAN": {"on_each_member's_sign": {"agree": 2, "disagree": 0}, "on_each_pair's_order": {"agree": 1, "disagree": 0}, "mean_difference": -0.52, "mean_absolute_difference_as_percent_of_the_mean_size": 6.2, "mean_absolute_difference_in_changes_between_members_as_percent_of_their_mean_size": 24.4}}}]}